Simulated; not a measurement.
{"formula": "C6H5Cu2N5", "space_group": "P2_1/c", "property": "refractive index and optical absorption", "method": {"name": "r²SCAN+rVV10 by independent particles, moved to HSE06's gap, without excitons, local fields, phonons or spin–orbit coupling", "program": "dft", "known_error": "In our tests on 54 crystals with direct gaps over 1.2 eV, it missed the refractive index measured below the gap by 3% on average, while Abbe numbers were about a quarter too high, and absorption near the edge was often only half the measured."}, "notes": ["Local fields, which are strong in a molecule or a molecular ion, would lower the index most along its bonds, and can halve the birefringence.", "The onsets share the error of HSE06's gap. In our tests on 80 compounds of Cu or Ag, HSE06 missed the measured gap by 0.35 eV on average, and was usually too narrow.", "Coordinates of k are in the reciprocal axes of the conventional cell.", "The remaining notes are on the crystal's structure and ground state.", "The gap in r²SCAN+rVV10 is typically 20 to 30% too narrow, by our tests."], "values": {"refractive_index_at_long_wavelengths": 1.97, "electronic_permittivity": 3.88, "refractive_index_at_589_nm": 2.08, "refractive_index_at_589_nm_by_polarisation": {"at 14° from c": 1.87, "along b": 2.09, "at 12° from a": 2.25}, "birefringence_at_long_wavelengths": 0.33, "birefringence_at_589_nm": 0.383, "abbe_number": 9.5, "onset_of_direct_absorption_at_1_per_μm_eV": 3.01, "onset_above_band_gap_eV": 0.01, "onset_of_direct_absorption_at_10_per_μm_eV": 3.06, "direct_absorption_at_589_nm_per_μm": 0, "efficiency_of_an_ideal_solar_cell_0.5_μm_thick_by_direct_absorption_percent": 4.4}, "structure": {"cell": {"a": 7.113, "b": 14.735, "c": 7.484, "beta": 92.36}, "sites": [["Cu", "4e", 0.0194, 0.0655, 0.0911], ["Cu", "4e", 0.4738, 0.0586, 0.6077], ["C", "4e", 0.0729, 0.7432, 0.9536], ["C", "4e", 0.1616, 0.0416, 0.8727], ["C", "4e", 0.1812, 0.6637, 0.935], ["C", "4e", 0.3242, 0.6731, 0.3616], ["C", "4e", 0.3388, 0.0466, 0.372], ["C", "4e", 0.4298, 0.7493, 0.8457], ["N", "4e", 0.1051, 0.239, 0.4923], ["N", "4e", 0.1456, 0.6749, 0.4137], ["N", "4e", 0.2089, 0.068, 0.2793], ["N", "4e", 0.2876, 0.0591, 0.7822], ["N", "4e", 0.3568, 0.6671, 0.8827], ["H", "4e", 0.1224, 0.5977, 0.9645], ["H", "4e", 0.1507, 0.1802, 0.4384], ["H", "4e", 0.1654, 0.2025, 0.9527], ["H", "4e", 0.382, 0.607, 0.3317], ["H", "4e", 0.4262, 0.2484, 0.1958]], "relaxed_in": "r²SCAN+rVV10", "starting_structure": "a measured one from the Crystallography Open Database"}, "ground_state": {"method": "r²SCAN+rVV10", "program": "dft", "energy_above_hull_meV_per_atom": 219, "magnetic_order": "none"}, "notes_on_the_results": {"notes": ["Every transition is moved up by 1.21 eV, which makes the least direct gap 3.01 eV, as in HSE06. That is also its band gap, to within 0.02 eV.", "The transition across r²SCAN+rVV10's least direct gap, at a point near k = (0.29, 0, 0.33), is weak: its Kane energy 2|p|²/m is 0.25 eV, as a mean over polarisations. That is summed over the 2 transitions within about 0.03 eV of the lowest. The first transition at that point whose mean Kane energy is 1 eV or more lies 2.28 eV higher. But absorption is strong just above that gap, so the transition across the least direct gap doesn't describe the edge.", "Some polarisation reaches 1 per μm at 3.01 eV, and at 3.12 eV all of them do, a spread of 0.11 eV. The first polarisation lies along b and the last at 15° from c, 90° apart.", "Up to 10 eV, the mean ε₂, smoothed by 0.1 eV, has 5 peaks, of which the lowest in energy and the most prominent are 1.8 at 3.2 eV, 4.6 at 4.7 eV, 4.8 at 5.9 eV and 3.0 at 8.2 eV.", "Sunlight (AM1.5G) offers 1.8 mA/cm² above the band gap of 3.00 eV, of which a film 500 nm thick on a mirror, with no reflection at its front, absorbs 1.8. With only the radiative loss of a perfect absorber with that gap, a film's efficiency would be 4.4%.", "The remaining notes are on the crystal's structure and ground state.", "Its volume ends 7% smaller and its cell's c ends 7% shorter than in the measured structure from which it began."]}, "run_times": {"this_property": ["HSE06 single point with band energies (72 atoms, 12 k-points, bands at 8 k-points): 67 s on 32 vCPUs (AMD EPYC).", "r²SCAN+rVV10 single point with independent-particle optics (72 atoms, 24 k-points, 12-point k-mesh for the optics, 367 bands, k·p interpolation between the k-points): 64 s on 16 vCPUs (AMD EPYC).", "r²SCAN+rVV10 single point with independent-particle optics (72 atoms, 24 k-points, 1 k-point for the optics, 95 empty bands): 61 s on 16 vCPUs (AMD EPYC).", "Together these used 69 vCPU-minutes."]}}